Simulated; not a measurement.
{"formula": "CaNbRh2", "space_group": "P4/mmm", "property": "orbital make-up of the electronic states", "method": {"name": "r²SCAN, with Löwdin's projections of the states", "program": "our DFT code", "known_error": "In our tests on 61 crystals, our DFT code and VASP agreed within 0.05 eV on a centre and 1 point on a share nine times in ten, but another choice of orbitals often changes a share by 10 to 60% of itself, and typically moves a centre by 0.1 eV, or by 0.3 for an early metal's d and 0.7 for a metal's p."}, "notes": ["Our DFT code projects the states on free atoms' orbitals, made orthogonal by Löwdin's method, and our own script averages over energy, so counts and shares are approximate.", "A shell's centre is the mean energy of the middle 80% of its filled states, over all its element's atoms, and its marks are the means around their 10% and 90% points. Its count includes its share of the bonds, so a formally empty shell has one too.", "Energies are from the Fermi level, and states are counted down to −12 eV, or −17 for Nb 4d. A shell may have gaps between its marks, so its centre is a mean and needn't be a level. Weight in a distant band can pull a mark far out, and the centre too.", "Densities of states are of both spins, and are converged to about 5%, except beside narrow peaks and in dips. Those at the Fermi level are averaged over about 0.1 eV, so beside a steep edge they take in its tail.", "The rest of the states lies in shells that aren't named, such as most elements' outer s, or in no orbital, as between the atoms. Most metals' empty p shells aren't projected on, so their neighbours' counts and shares take in part of that weight.", "The empty d shell of Ca is projected on for the shares, and not for the counts.", "The d shell of Ca is wide enough to take in part of the neighbours' states, so its weight at the Fermi level can be too high."], "structure": {"cell": {"a": 3.173, "c": 7.303}, "sites": [["Ca", "1a", 0, 0, 0], ["Nb", "1b", 0, 0, 0.5], ["Rh", "2h", 0.5, 0.5, 0.3016]], "relaxed_in": "r²SCAN", "starting_structure": "a calculated one from the Alexandria database"}, "values": {"filled_shells": {"Nb 4d": {"electrons_per_atom": 4.0, "centre_eV": -3.43, "lower_mark_eV": -4.9, "upper_mark_eV": -0.7}, "Rh 4d": {"electrons_per_atom": 8.4, "centre_eV": -2.86, "lower_mark_eV": -4.5, "upper_mark_eV": -1.3}}, "states_at_the_fermi_level_per_eV_per_atom": 0.8, "mean_states_per_eV_per_atom_in_ranges_from_the_fermi_level": {"−1.5 to 0 eV": 0.59, "−0.3 to 0 eV": 0.63, "0 to 0.3 eV": 0.73, "0 to 1.5 eV": 0.9}, "shares_at_the_fermi_level_percent": {"Nb 4d": 37, "Rh 4d": 36, "Ca 3d": 13, "the rest": 14}, "states_at_the_fermi_level_per_eV_per_atom_of_its_element": {"Ca 3d": 0.41, "Nb 4d": 1.2, "Rh 4d": 0.57}}, "ground_state": {"method": "r²SCAN", "program": "our DFT code", "energy_above_hull_meV_per_atom": 0, "magnetic_order": "none"}, "notes_on_the_results": {"notes": ["Within 1.5 eV of the Fermi level the density of states, per eV and atom and averaged over about 0.1 eV, is highest (1.25) at +1.00 eV. Within 1.5 eV of the Fermi level it is lowest (0.39) at −0.40 eV."]}, "run_times": {"this_property": ["Our DFT code, r²SCAN single point with density of states, 2 runs (4 atoms, 605 k-points, 3,969-point k-mesh for the density of states): 17 to 29 s each on 4 vCPUs.", "Of these, the runs added for the analysis of the shells (methods run: r²SCAN) used 1.9 vCPU-minutes.", "Of these, the runs added for the analysis of the Fermi level (methods run: r²SCAN) used 68 vCPU-seconds.", "A calculation may also rest on runs that weren't added for it."]}}